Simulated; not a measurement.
{"formula": "Cu2MnCl6", "space_group": "P2_1/c", "property": "Bader charges", "method": {"name": "r²SCAN+U (U = 3 eV on Cu and 1.7 eV on Mn), with Bader's analysis of the density", "program": "our DFT code", "known_error": "In our tests on over 100 crystals, our DFT code's and VASP's mean charges of an element differed by 0.01 e in the median, and by about 0.3 e at most, in perchlorates, where our DFT code's match a calculation with all the electrons."}, "notes": ["A Bader charge is not an oxidation state: in a salt it's usually smaller, and in an alloy it also counts how the atoms share the space.", "Our own script averages the atoms' charges, and gives any maximum of the density on a bond between two like atoms of a non-metal or metalloid to those atoms.", "The remaining notes are on the crystal's structure and ground state.", "In our tests on five chlorides and bromides, the gap in r²SCAN with a U was up to 1.5 eV too narrow.", "r²SCAN+U can choose the wrong magnetic order, or give one to a crystal that really has none.", "Where Cu is beyond divalent, the gap and the moments can be false: r²SCAN with a U gave both to LaCuO₃, whose films are paramagnetic metals (Wang et al., arXiv:2504.07369, 2025)."], "caution": "The crystal's structure or ground state is in some doubt; see the notes after the results.", "structure": {"cell": {"a": 6.162, "b": 5.711, "c": 11.989, "beta": 113.8}, "sites": [["Cu", "4e", 0.3417, 0.0139, 0.8317], ["Mn", "2a", 0, 0, 0], ["Cl", "4e", 0.047, 0.243, 0.8433], ["Cl", "4e", 0.3158, 0.7659, -0.0208], ["Cl", "4e", 0.362, 0.2335, 0.1795]], "relaxed_in": "r²SCAN+U (U = 3 eV on Cu and 1.7 eV on Mn)", "starting_structure": "a calculated one from the Alexandria database"}, "values": {"mean_charges_e": {"Cu": 1.03, "Mn": 1.46, "Cl": -0.58}, "mean_basin_volumes_Å3": {"Cu": 11.2, "Mn": 11.4, "Cl": 26.5}}, "ground_state": {"method": "r²SCAN+U", "program": "our DFT code", "energy_above_hull_meV_per_atom": 71, "magnetic_order": "antiferromagnetic"}, "notes_on_the_results": {"notes": ["The remaining notes are on the crystal's structure and ground state.", "The crystal's relaxation moved far from the starting structure."]}, "run_times": {"this_property": ["Our DFT code, r²SCAN+U single point with Bader charges (18 atoms, 120 k-points, spin-polarised): 59 s on 16 vCPUs (Intel Xeon)."]}}